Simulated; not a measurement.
{"material": "amorphous SiO₂/largely crystalline HfO₂ with an oxide layer of 50% W and 50% Zr", "family": "dipole layers between amorphous silica and largely crystalline hafnia", "design": {"dopant": "W", "codopant": "Zr", "share": 50}, "added_cations_1e14_per_cm2": {"W": 3.63, "Zr": 3.63}, "method": "Learned potentials made this structure. NEP89 quenched the two films, and PET-MAD relaxed them, and then, with every mass set to 25 u, melted the middle of the stack at 5000 K, held it at 3200 K for 4.5 ps, cooled it to 1400 K in 9 ps and then to 100 K, and relaxed it. r²SCAN at 500 eV (PAW, Γ point, dipole correction) then relaxed it for up to 12 steps, towards 0.12 eV/Å. Atoms tagged 0 stayed where the potentials put them, and those tagged 2 moved as one body. The undoped stacks' and crystalline oxides' values were calculated beforehand in the DFT code, with the same PAW files. A threshold shift is the vacuum step of a blank, which is the same stack with a layer of HfO₂, less this stack's.", "check_against_measurements": "This method missed its check: for six elements, differences between mean shifts were 0.32 V off, where 0.25 was allowed and predicting no change gives 0.44. That supports a large change's direction, and not its size. The other quantities are unchecked. No measured shift was compared for W. No measured shift was compared for Zr.", "limits": "There is no silicon channel, gate metal or fixed charge, and the layer was put at the interface by hand. The potentials have no explicit long-range electrostatics. PET-MAD's energies favour large dipoles more than r²SCAN's do, so it probably exaggerates differences between layers. The slab's free faces can set its gap. The melt's height is fixed by an assumed volume for each oxide, which the added thickness mostly repeats.", "note": "This is one small glass. Its step scatters from glass to glass by 0.6 to 1.2 V, depending on the layer, so only the mean of many is a prediction. A state's shares are as the DFT code divides it among the atoms, and another division would give other shares.", "zero_of_the_shifts": "The blank only adds HfO₂ to HfO₂, which should shift nothing, yet its vacuum step lies 0.26 ± 0.05 V from that of the stack with no layer, for an unknown cause. So the zero of these shifts is unsure by about that much, and those from the blank were mostly more negative than the measured ones. This layer's mean shift is negative from the blank and positive from the stack with no layer, so the calculation doesn't show which way it moves a threshold.", "threshold_shift_of_all_cells_V": {"mean": -0.053, "standard_error": 0.065, "cells": 128, "mean_from_the_stack_with_no_layer": 0.211}, "r2SCAN": {"vacuum_step_hafnia_less_silica_eV": -2.023, "slab_gap_eV": 2.502, "highest_filled_state_shares": {"O": 0.95, "Si": 0.03, "Hf": 0.01, "W": 0.0, "Zr": 0.01}, "lowest_empty_state_shares": {"O": 0.37, "Si": 0.0, "Hf": 0.07, "W": 0.56, "Zr": 0.01}, "threshold_shift_V": 1.289, "largest_force_left_eV_per_angstrom": 0.101, "dopants": {"W": {"effective_coordination_number": 4.53, "oxygen_bond_angstrom": 1.832, "share_of_its_oxygens_on_Si": 0.0, "share_of_its_oxygens_on_Hf": 0.74}, "Zr": {"effective_coordination_number": 4.58, "oxygen_bond_angstrom": 2.044, "share_of_its_oxygens_on_Si": 0.33, "share_of_its_oxygens_on_Hf": 0.33}}, "Si_O_Si_bridges": 43, "oxygens_on_one_Si": 10, "O_O_bonds": 0}, "structure_from_the_learned_potentials": {"cell_angstrom": [10.5, 10.5, 30.0], "elements": "O O Si O O O O O O O Si O O O Si Si O O Si Si O O Si Si O O Si O Si Si O Si Si Si Si Si O Si Si O Si O Si O O O O O Si O O O O O O Si O O O O O O O Si O O Si O O O O O O Hf Hf Hf O O O Hf O O O O O Hf O O O Hf Hf Hf O O O Hf O O O O O Hf O O O O O O O Hf O O O O Hf O Hf O O Hf Hf O O O Hf O O O O O Hf O Hf Hf Hf Hf O Hf O O O Hf O Hf O O W O O O O Zr O Zr Zr W O O O O O O O Zr O W O O O W O O", "tags": "1010001011010010111101101000001110001111111110101111000010000010000101112211222121112211111212222121121221212212111112122111222222211112111222211111111111111111111111111111", "positions_angstrom": [[8.316, 8.527, 10.06], [10.096, 2.97, 6.1], [1.606, 10.054, 11.269], [10.276, 7.886, 8.224], [8.275, 9.634, 7.58], [0.673, 5.413, 7.342], [9.206, 2.38, 10.767], [6.567, 9.819, 5.435], [1.224, 6.453, 9.793], [0.674, 0.812, 11.727], [7.968, 6.648, 6.449], [1.498, 0.952, 15.511], [10.433, 0.871, 7.645], [6.603, 4.826, 8.441], [7.709, 7.493, 13.778], [10.237, 1.318, 6.09], [5.824, 3.67, 10.769], [0.448, 4.727, 13.813], [9.587, 1.216, 11.794], [1.63, 5.115, 10.574], [8.426, 7.992, 5.594], [3.488, 2.323, 11.227], [9.648, 5.283, 14.564], [3.906, 7.888, 7.999], [4.379, 7.766, 12.026], [9.047, 0.356, 5.466], [1.273, 0.52, 8.476], [5.052, 3.951, 6.62], [8.095, 9.594, 5.967], [8.754, 8.41, 8.532], [8.23, 4.805, 10.441], [4.468, 9.002, 10.958], [3.128, 2.706, 9.714], [2.573, 0.771, 5.936], [4.541, 2.48, 7.071], [5.128, 10.182, 6.1], [3.26, 10.058, 11.305], [1.998, 5.174, 13.588], [7.62, 9.342, 11.268], [7.936, 8.647, 12.689], [6.645, 4.858, 10.073], [6.414, 6.673, 13.343], [5.338, 6.445, 12.164], [2.701, 4.286, 9.69], [2.175, 5.497, 12.026], [2.347, 10.496, 7.372], [9.42, 1.666, 16.143], [4.578, 6.407, 7.85], [9.441, 3.804, 10.109], [0.288, 4.292, 10.817], [6.005, 9.588, 11.063], [8.757, 3.962, 14.929], [7.896, 7.128, 8.018], [5.435, 1.147, 6.782], [3.135, 2.264, 6.274], [9.962, 4.317, 7.063], [8.491, 0.162, 11.277], [4.354, 2.448, 8.677], [2.32, 7.533, 7.761], [6.473, 6.124, 6.092], [8.878, 5.3, 6.339], [1.109, 0.936, 5.255], [4.166, 8.477, 9.471], [0.96, 6.769, 8.236], [9.624, 3.639, 8.509], [4.681, 8.892, 6.986], [5.628, 5.337, 7.243], [1.835, 1.871, 9.17], [3.78, 10.468, 5.176], [1.265, 8.934, 12.439], [2.196, 6.607, 14.366], [1.166, 9.905, 9.681], [5.772, 5.661, 22.813], [7.027, 2.159, 24.394], [7.833, 2.095, 14.5], [5.533, 2.136, 20.602], [8.495, 5.663, 23.0], [5.773, 2.16, 22.812], [5.735, 0.41, 24.769], [10.316, 7.21, 17.547], [5.733, 7.416, 24.769], [1.916, 7.463, 20.469], [3.715, 2.149, 19.457], [5.381, 9.201, 16.517], [0.48, 3.912, 24.761], [9.611, 7.412, 23.287], [1.416, 3.578, 16.802], [1.828, 0.162, 20.783], [9.719, 4.185, 21.149], [5.646, 9.219, 20.494], [8.468, 3.967, 19.612], [7.029, 9.158, 24.394], [7.33, 5.552, 20.154], [3.247, 2.162, 23.008], [5.775, 9.156, 22.811], [9.61, 3.911, 23.286], [0.481, 0.411, 24.762], [7.636, 9.24, 20.428], [8.497, 9.16, 23.0], [1.925, 4.464, 19.925], [5.604, 7.892, 18.904], [4.359, 7.414, 23.299], [0.475, 8.801, 15.848], [8.177, 7.41, 24.817], [2.922, 3.912, 24.821], [4.577, 7.477, 21.114], [5.734, 3.914, 24.769], [4.761, 3.898, 21.22], [8.174, 3.912, 24.813], [1.772, 9.16, 24.394], [10.092, 5.711, 16.099], [0.48, 7.411, 24.762], [9.268, 1.504, 13.338], [3.712, 9.529, 19.059], [5.519, 5.654, 20.661], [6.577, 2.701, 13.217], [9.824, 3.538, 16.844], [0.523, 5.656, 22.805], [8.481, 7.761, 17.764], [1.773, 5.659, 24.393], [7.028, 5.662, 24.394], [6.046, 3.447, 18.971], [4.546, 0.388, 21.162], [1.6, 0.835, 18.153], [9.61, 0.412, 23.288], [3.245, 9.164, 23.008], [2.921, 0.412, 24.824], [3.246, 5.663, 23.007], [0.52, 2.159, 22.806], [8.176, 0.41, 24.816], [4.361, 0.412, 23.3], [7.702, 2.157, 20.425], [6.673, 7.724, 17.049], [3.399, 7.462, 19.126], [0.47, 8.954, 20.647], [4.361, 3.914, 23.297], [4.12, 3.778, 16.991], [2.567, 4.642, 18.123], [9.884, 7.401, 21.159], [0.522, 9.157, 22.806], [8.493, 2.161, 23.0], [1.774, 2.161, 24.393], [2.919, 7.412, 24.822], [0.547, 5.64, 20.701], [8.897, 0.151, 18.231], [2.846, 3.881, 14.128], [2.827, 0.597, 19.406], [2.136, 6.597, 17.779], [5.972, 5.84, 16.734], [4.592, 5.141, 12.693], [9.79, 2.821, 18.639], [2.858, 2.43, 15.571], [9.01, 6.502, 13.756], [0.187, 0.153, 16.749], [1.845, 8.527, 14.267], [8.192, 0.388, 19.798], [7.503, 8.021, 15.268], [6.43, 2.903, 16.034], [4.221, 5.63, 19.054], [9.629, 0.198, 20.962], [4.185, 1.558, 14.253], [10.125, 5.683, 18.869], [6.54, 0.448, 14.899], [4.819, 3.196, 12.447], [6.06, 6.256, 10.714], [4.842, 0.076, 15.401], [0.42, 8.908, 18.614], [7.965, 4.318, 17.573], [4.083, 1.027, 16.738], [6.032, 4.085, 17.242], [3.597, 9.437, 14.596], [6.274, 0.468, 19.395]]}, "structure_after_r2SCAN": {"cell_angstrom": [10.5, 10.5, 30.0], "elements": "O O Si O O O O O O O Si O O O Si Si O O Si Si O O Si Si O O Si O Si Si O Si Si Si Si Si O Si Si O Si O Si O O O O O Si O O O O O O Si O O O O O O O Si O O Si O O O O O O Hf Hf Hf O O O Hf O O O O O Hf O O O Hf Hf Hf O O O Hf O O O O O Hf O O O O O O O Hf O O O O Hf O Hf O O Hf Hf O O O Hf O O O O O Hf O Hf Hf Hf Hf O Hf O O O Hf O Hf O O W O O O O Zr O Zr Zr W O O O O O O O Zr O W O O O W O O", "tags": "1010001011010010111101101000001110001111111110101111000010000010000101112211222121112211111212222121121221212212111112122111222222211112111222211111111111111111111111111111", "positions_angstrom": [[8.337, 8.651, 10.05], [10.096, 2.97, 6.1], [1.597, 10.062, 11.264], [10.276, 7.886, 8.224], [8.275, 9.634, 7.58], [0.673, 5.413, 7.342], [9.212, 2.334, 10.716], [6.567, 9.819, 5.435], [1.2, 6.423, 9.788], [0.675, 0.819, 11.738], [7.968, 6.648, 6.449], [1.615, 1.183, 15.609], [10.433, 0.871, 7.645], [6.603, 4.826, 8.441], [7.568, 7.518, 13.786], [10.237, 1.318, 6.09], [5.945, 3.622, 10.725], [0.455, 4.987, 13.811], [9.601, 1.263, 11.84], [1.64, 5.116, 10.598], [8.426, 7.992, 5.594], [3.55, 2.28, 11.223], [9.675, 5.49, 14.606], [3.906, 7.888, 7.999], [4.465, 7.78, 12.018], [9.047, 0.356, 5.466], [1.273, 0.52, 8.476], [5.052, 3.951, 6.62], [8.095, 9.594, 5.967], [8.754, 8.41, 8.532], [8.301, 4.816, 10.44], [4.47, 9.013, 10.939], [3.139, 2.691, 9.723], [2.573, 0.771, 5.936], [4.541, 2.48, 7.071], [5.128, 10.182, 6.1], [3.249, 10.042, 11.31], [2.018, 5.364, 13.604], [7.562, 9.404, 11.245], [7.692, 8.572, 12.605], [6.723, 4.859, 10.058], [6.343, 6.546, 13.441], [5.357, 6.412, 12.159], [2.736, 4.278, 9.754], [2.174, 5.605, 12.028], [2.347, 10.496, 7.372], [9.547, 1.9, 16.201], [4.578, 6.407, 7.85], [9.486, 3.779, 10.108], [0.333, 4.232, 10.851], [5.968, 9.69, 10.97], [8.835, 4.146, 14.993], [7.896, 7.128, 8.018], [5.435, 1.147, 6.782], [3.135, 2.264, 6.274], [9.962, 4.317, 7.063], [8.446, 0.188, 11.529], [4.354, 2.448, 8.677], [2.32, 7.533, 7.761], [6.473, 6.124, 6.092], [8.878, 5.3, 6.339], [1.109, 0.936, 5.255], [4.144, 8.456, 9.478], [0.96, 6.769, 8.236], [9.624, 3.639, 8.509], [4.681, 8.892, 6.986], [5.628, 5.337, 7.243], [1.838, 1.865, 9.188], [3.78, 10.468, 5.176], [1.267, 8.973, 12.469], [2.301, 6.795, 14.364], [1.151, 9.906, 9.686], [5.808, 6.079, 22.818], [7.063, 2.577, 24.399], [7.946, 2.283, 14.536], [5.579, 2.547, 20.614], [8.532, 6.081, 23.005], [5.809, 2.578, 22.817], [5.771, 0.828, 24.774], [10.414, 7.507, 17.496], [5.77, 7.834, 24.774], [1.955, 7.843, 20.461], [3.741, 2.575, 19.485], [5.374, 9.433, 16.595], [0.516, 4.33, 24.766], [9.648, 7.83, 23.292], [1.494, 3.842, 16.922], [1.887, 0.546, 20.839], [9.736, 4.586, 21.158], [5.683, 9.612, 20.484], [8.487, 4.315, 19.624], [7.066, 9.576, 24.399], [7.385, 5.921, 20.159], [3.284, 2.58, 23.014], [5.812, 9.575, 22.816], [9.646, 4.33, 23.291], [0.517, 0.829, 24.767], [7.672, 9.629, 20.44], [8.533, 9.579, 23.006], [1.969, 4.856, 19.982], [5.682, 8.2, 18.963], [4.396, 7.832, 23.304], [0.595, 9.014, 15.873], [8.213, 7.828, 24.822], [2.958, 4.33, 24.826], [4.598, 7.888, 21.135], [5.77, 4.332, 24.774], [4.845, 4.319, 21.223], [8.211, 4.33, 24.818], [1.808, 9.578, 24.399], [10.158, 5.957, 16.114], [0.516, 7.83, 24.767], [9.389, 1.703, 13.373], [3.791, 9.897, 19.108], [5.586, 6.09, 20.673], [6.705, 2.79, 13.217], [9.913, 3.766, 16.893], [0.559, 6.074, 22.81], [8.591, 8.12, 17.648], [1.81, 6.077, 24.398], [7.065, 6.08, 24.399], [6.149, 3.774, 18.971], [4.564, 0.803, 21.157], [1.696, 1.16, 18.216], [9.647, 0.83, 23.293], [3.281, 9.582, 23.014], [2.957, 0.83, 24.829], [3.282, 6.081, 23.012], [0.556, 2.578, 22.812], [8.213, 0.828, 24.821], [4.397, 0.83, 23.305], [7.735, 2.521, 20.49], [6.727, 8.006, 17.078], [3.442, 7.829, 19.116], [0.532, 9.342, 20.637], [4.398, 4.332, 23.302], [4.214, 4.084, 17.049], [2.659, 4.953, 18.193], [9.927, 7.822, 21.161], [0.558, 9.575, 22.812], [8.529, 2.579, 23.005], [1.81, 2.579, 24.398], [2.956, 7.83, 24.827], [0.568, 6.031, 20.701], [8.928, 0.442, 18.242], [2.808, 4.107, 14.258], [2.915, 0.976, 19.479], [2.202, 6.906, 17.783], [6.027, 6.134, 16.766], [4.563, 5.085, 12.566], [9.786, 3.096, 18.703], [2.95, 2.688, 15.65], [8.943, 6.65, 13.81], [0.297, 0.371, 16.818], [1.951, 8.708, 14.282], [8.24, 0.767, 19.802], [7.346, 8.187, 15.214], [6.518, 3.2, 16.007], [4.26, 6.001, 19.103], [9.68, 0.585, 20.956], [4.245, 1.784, 14.3], [10.177, 6.044, 18.877], [6.621, 0.669, 14.998], [4.943, 3.169, 12.364], [6.14, 6.235, 10.745], [4.912, 0.312, 15.45], [0.502, 9.258, 18.587], [8.045, 4.646, 17.576], [4.205, 1.304, 16.784], [6.124, 4.375, 17.224], [3.68, 9.668, 14.601], [6.318, 0.857, 19.402]]}, "run_times": ["melt and quench of 2 cells with the learned potential PET-MAD, 64 runs (172 atoms): 2,809 to 6,011 s each on 4 vCPUs (AMD EPYC, Intel Xeon).", "r²SCAN relaxation, 128 runs (172 atoms): 131 to 934 s each on 16 vCPUs (AMD EPYC, Intel Xeon).", "HSE06 single point, 4 runs (172 atoms): 763 to 1,164 s each on 16 vCPUs (Intel Xeon)."]}